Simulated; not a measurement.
{"formula": "Cr6AlSn", "space_group": "R-3", "property": "magnetocrystalline anisotropy and orbital moments", "method": {"name": "r²SCAN with spin–orbit coupling, in the projected form, by second variation, summed by tetrahedra, without the spins' canting", "program": "dft", "known_error": "On 20 ferromagnetic metals in our tests, given their measured structures and orders, it had the measured easy direction for 16 and the anisotropy constant within a factor of two for 10, but another order can reverse its sign. r²SCAN has no unique form for spins that can tilt. On 60 random magnets with small cells, in the DFT code but with smearing, older PAW data and coarser k-meshes, the spin–orbit part in its multicollinear form, which we trust less, differed from the projected form's by a median of 21%, and had the other sign for 6."}, "notes": ["The remaining notes are on the crystal's structure and ground state.", "r²SCAN puts the magnetic metals Cr, Fe and Co too low in energy beside many of their compounds, so one that has been made can seem unstable, most of all where that element is among its competing phases. r²SCAN puts grey tin, the reference for Sn, about 0.1 eV per atom too far below white tin, the metal (against the real difference in Mehl et al., arXiv:2010.07168). So a metal's formation energy can be about 0.1 eV too high for each Sn atom, as our fit to measured intermetallics also finds, with a wide scatter. That changes its energy above the hull only where elemental Sn is a competing phase.", "r²SCAN can give a metal moments that are too large, or that the real one lacks, and can choose the wrong order.", "r²SCAN's large moments on Cr made several metals' volumes over 5% too large in our tests."], "values": {"anisotropy_constant_MJ_per_m3": 0.47, "anisotropy_energy_meV_per_magnetic_atom": 0.061, "easy_axis": "c", "direction_is_clear_of_the_k_point_error": true, "orbital_moments_μB": {"spins along c": {"Cr": -0.01}, "spins along a": {"Cr": -0.011}}}, "structure": {"cell": {"a": 7.132, "c": 8.53}, "sites": [["Cr", "18f", 0.0077, 0.2725, 0.7503], ["Al", "3a", 0, 0, 0], ["Sn", "3b", 0, 0, 0.5]], "relaxed_in": "r²SCAN", "starting_structure": "a guess, made by putting other elements into a structure that a learned potential had relaxed, and scaling its cell"}, "ground_state": {"method": "r²SCAN", "program": "dft", "energy_above_hull_meV_per_atom": 163, "magnetic_order": "antiferromagnetic"}, "notes_on_the_results": {"notes": ["In the calculated order, spins are opposed in all of the Cr–Cr pairs at 2.44 Å and in all at 2.60 Å. The real crystal's pattern can be another.", "Spin–orbit coupling is added to the collinear state by second variation. In r²SCAN the spin moments within atomic spheres are Cr ±3.06 μB.", "The easy axis is c. Spins at right angles to it, along a, cost 0.061 meV per magnetic atom more, so K = 0.47 MJ/m³, to within about 0.05 from the k-points and how they are summed.", "In meV per magnetic atom, the energy along a less that along c is made of +0.025 from spin–orbit coupling in second variation with smearing, −0.007 from removing the smearing and +0.043 from the dipolar fields between the atoms (without a sample's shape). Half the change in each element's spin–orbit energy is Cr −0.002, Al −0.001, Sn +0.027. That splits what two elements cause together equally between them, and would add up to the first part if second order were exact.", "Orbital moments are means over a site's atoms, projected on orthogonalised (Löwdin) atomic orbitals, in second variation, and positive where parallel to the atom's spin.", "The dipolar part is summed over the spin density of the run without spin–orbit coupling. It leaves out each atom's field on itself, taking an atom to be all the points that lie nearest to it. With touching spheres as the atoms, it would be +0.042 meV per magnetic atom, in place of +0.043.", "In its projected form, r²SCAN sees the spin density only along the direction that is being tested, so a tilt of the spins away from that direction has no exchange field. Symmetry lets the spins cant when they lie along some of these directions. The projected form leaves out the energy of that canting, which can exceed the whole anisotropy, and reverse its sign.", "The finest k-mesh has 11,664 points. The directions' energies are summed on it by tetrahedra, which have no smearing but converge more slowly with the k-mesh. The density, the spin and orbital moments and the elements' shares have a Gaussian smearing of 0.1 eV. The PAW data and the cutoff, of 528 eV, are the defaults of the DFT code.", "The anisotropy is for 0 K, and includes the dipolar energy. We haven't tested the orbital moments against measurements. The anisotropy belongs to the distorted crystal, and can be quite different in space group Pm-3, with which the relaxation began.", "The remaining notes are on the crystal's structure and ground state.", "The crystal's relaxation began in space group Pm-3 with 8 atoms in the primitive cell, and didn't keep that symmetry."]}, "run_times": {"this_property": ["r²SCAN single point (8 atoms, 432 k-points, spin-polarised): 84 s on 4 vCPUs (Intel Xeon).", "NumPy and SciPy, dipolar sum over the spin density: 8 s on 4 vCPUs (Intel Xeon).", "r²SCAN single point with force-theorem magnetic anisotropy, continued from the converged state, 2 runs (8 atoms, 432 k-points, spin-polarised): 20 min (3,456-point k-mesh for the non-self-consistent bands) and 40 min (11,664-point k-mesh for the non-self-consistent bands) on 4 vCPUs (Intel Xeon).", "Together these used 4.1 vCPU-hours."]}}